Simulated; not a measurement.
{"formula": "LaNi12B6", "space_group": "Cmc2_1", "property": "sound speeds, the Debye temperature, and rough estimates of the thermal conductivity", "method": {"name": "Christoffel's equation for sound, starting from the crystal as relaxed in PBE", "program": "dft", "run_in": "PBE", "by_quantity": ["Debye temperature, longitudinal speed of sound, transverse speed of sound: PBE, from the elastic constants"], "in_general": "The elastic constants, from strained cells in the ground state's own method, give the speeds and the Debye temperature. Cahill's model gives the conductivity of a glass, and Slack's formula a rough one for the crystal, with no scattering calculated and the anharmonicity guessed from Poisson's ratio. In our test on 51 measured crystals, with r²SCAN's elastic constants, Slack's was typically off by a factor of 2.6, either way. The ground state's own program gives the stresses. Our own scripts fit the elastic constants to them, and apply the published formulas."}, "values": {"longitudinal_sound_speed_of_a_polycrystal_in_km/s": 6.42, "shear_sound_speed_of_a_polycrystal_in_km/s": 3.5, "Debye_mean_of_the_sound_speeds_in_km/s": 3.89, "highest_sound_speed_in_any_direction_in_km/s": 6.59, "lowest_sound_speed_in_any_direction_in_km/s": 3.12, "acoustic_impedance_of_a_polycrystal_in_MRayl": 48.9, "Debye_temperature_from_the_elastic_constants_in_K": 531, "least_lattice_thermal_conductivity_at_300_K_by_Cahill's_model_in_W/(m_K)": 1.28, "lattice_thermal_conductivity_at_300_K_by_Slack's_formula_in_W/(m_K)": null}, "structure": {"cell": {"a": 9.618, "b": 7.418, "c": 11.094}, "sites": [["La", "4a", 0, 0.1673, -0.0006], ["Ni", "4a", 0, 0.2241, 0.3992], ["Ni", "4a", 0, 0.4298, 0.5842], ["Ni", "8b", 0.1335, 0.0132, 0.243], ["Ni", "8b", 0.133, 0.3278, 0.7642], ["Ni", "8b", 0.1327, 0.3425, 0.225], ["Ni", "8b", 0.1818, 0.1882, 0.5621], ["Ni", "8b", 0.1903, 0.4658, 0.4324], ["B", "4a", 0, 0.1645, 0.6673], ["B", "4a", 0, 0.486, 0.3372], ["B", "8b", 0.2054, 0.1914, 0.3776], ["B", "8b", 0.213, 0.4633, 0.6133]], "relaxed_in": "PBE", "starting_structure": "a measured one from the Crystallography Open Database"}, "notes_on_the_results": {"notes": ["Sound, from the elastic constants by the DFT code's PBE: in a polycrystal 6.42 km/s lengthwise and 3.50 in shear, from a bulk modulus of 189 GPa, a shear modulus of 93.1 GPa and a density of 7.62 g/cm³. Its acoustic impedance is 48.9 MRayl.", "The three waves' speeds in km/s are 6.59, 3.62 and 3.12 along a; 6.59, 3.58 and 3.12 along b; 6.29, 3.62 and 3.58 along c. Over all directions they range from 3.12 to 6.59.", "Debye temperature: 531 K, from a mean speed of 3.89 km/s, which is over the single crystal's directions and weights the slowest waves most.", "Cahill's model gives 1.28 W/(m K) at 300 K for the conductivity that its lattice would have as a glass, which is roughly the least that it could have.", "In PBE it is a metal, whose electrons carry and scatter heat, so Slack's estimate is left out."]}, "run_times": {"this_calculation": ["PBE relaxation in a fixed cell for the elastic constants, 6 runs (38 atoms, 600 k-points): from 20 min (5 steps) to 42 min (6 steps) on 16 vCPUs (AMD EPYC), summing to 3.0 h."]}}